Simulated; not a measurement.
{"formula": "Mg3RhIr2Ga3", "space_group": "P-62m", "property": "Bader charges", "method": {"name": "r²SCAN, with Bader's analysis of the density", "program": "our DFT code", "known_error": "In our tests on over 100 crystals, our DFT code's and VASP's mean charges of an element differed by 0.01 e in the median, and by about 0.3 e at most, in perchlorates, where our DFT code's match a calculation with all the electrons."}, "notes": ["A Bader charge is not an oxidation state: in a salt it's usually smaller, and in an alloy it also counts how the atoms share the space.", "Our own script averages the atoms' charges, and gives any maximum of the density on a bond between two like atoms of a non-metal or metalloid to those atoms.", "Electrons between the atoms, as in an electride, count as an atom's unless the density has a maximum there.", "The values leave out spin–orbit coupling."], "structure": {"cell": {"a": 7.256, "c": 3.053}, "sites": [["Mg", "3f", 0.3797, 0, 0], ["Rh", "1a", 0, 0, 0], ["Ir", "2d", "1/3", "2/3", 0.5], ["Ga", "3g", 0.7107, 0, 0.5]], "relaxed_in": "r²SCAN", "starting_structure": "a calculated one from the Alexandria database"}, "values": {"mean_charges_e": {"Mg": 1.61, "Rh": -1.25, "Ir": -1.98, "Ga": 0.13}, "mean_basin_volumes_Å3": {"Mg": 5.3, "Rh": 21.5, "Ir": 27.1, "Ga": 15.8}}, "ground_state": {"method": "r²SCAN", "program": "our DFT code", "energy_above_hull_meV_per_atom": 64, "magnetic_order": "none"}, "run_times": {"this_property": ["Our DFT code, r²SCAN single point with Bader charges (9 atoms, 784 k-points): 29 s on 4 vCPUs (AMD EPYC)."]}}